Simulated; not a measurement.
{"formula": "Y6Co2Ru", "space_group": "Immm", "property": "plasma frequency and Fermi velocity", "method": {"name": "r²SCAN", "program": "The DFT code and BoltzTraP2 26.3.1", "known_error": "In our tests on 28 metals, its plasma frequencies missed the measured ones by 13% in the median and were mostly too high, most of all in the magnets Fe and FeSn, at 1.7 and 2.6 times the measured."}, "notes": ["BoltzTraP2 interpolated the bands from 591 irreducible k-points. The sums over the Fermi surface are at 300 K, without spin–orbit coupling. The plasma frequency is Drude's, unscreened. All electrons are taken to have one mean free path λ, which isn't calculated. Correlations that make electrons heavier are left out.", "These are the figures of the magnetic order that is given, and can change much with that order.", "The remaining notes are on the crystal's structure and ground state.", "r²SCAN puts the magnetic metals Cr, Fe and Co too low in energy beside many of their compounds, so one that has been made can seem unstable, most of all where that element is among its competing phases.", "r²SCAN can give a metal moments that are too large, or that the real one lacks, and can choose the wrong order."], "structure": {"cell": {"a": 9.473, "b": 9.44, "c": 9.54}, "sites": [["Y", "8l", 0, 0.3148, 0.2698], ["Y", "8m", 0.1838, 0, 0.1693], ["Y", "8n", 0.252, 0.3272, 0], ["Co", "4g", 0, 0.164, 0], ["Co", "4i", 0, 0, 0.3891], ["Ru", "2b", 0, 0.5, 0.5], ["Ru", "2d", 0.5, 0, 0.5]], "relaxed_in": "r²SCAN", "starting_structure": "a calculated one from the Alexandria database"}, "values": {"plasma_frequency_eV": 1.7, "rms_fermi_velocity_1e5_m_per_s": 1.91, "resistivity_times_mean_free_path_1e-16_ohm_m2": 35.2, "lowest_plasma_frequency_eV": 1.38, "highest_plasma_frequency_eV": 1.95, "resistivity_times_mean_free_path_along_best_axis_1e-16_ohm_m2": 27.2, "resistivity_times_mean_free_path_along_worst_axis_1e-16_ohm_m2": 49.9, "spin_polarisation_of_current_percent": -4}, "ground_state": {"method": "r²SCAN", "program": "dft", "energy_above_hull_meV_per_atom": 75, "magnetic_order": "ferrimagnetic"}, "notes_on_the_results": {"notes": ["The plasma frequency is 1.95 eV along a, 1.70 along c and 1.38 along b, with a root mean square of 1.70.", "The resistivity times λ is 27.2 × 10⁻¹⁶ Ω m² along a, 35.2 along c and 49.9 along b, with a harmonic mean of 35.2.", "The mean plasma frequency is 1.17 eV for the majority spin and 1.22 eV for the minority spin, which add in squares. In these sums the two spins have 0.33 and 0.39 states per eV and atom, with root-mean-square velocities of 1.95 and 1.87 × 10⁵ m/s. With one relaxation time, the current's spin polarisation is 4%, in favour of the minority spin."]}, "run_times": {"this_property": ["r²SCAN single point with band energies, 8 runs (18 atoms, 6×6×6 k-mesh, spin-polarised): from 33 s (bands at 38 k-points) to 3.2 min (bands at 320 k-points) on 16 vCPUs, summing to 15 min.", "BoltzTraP2, band interpolation and Boltzmann transport, 4 runs (18 atoms, 22 bands): from 5 s (38 irreducible k-points) to 7 s (591 irreducible k-points) on 4 vCPUs (AMD EPYC), summing to 22 s.", "Together these used 3.9 vCPU-hours."]}}